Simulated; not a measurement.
{"formula": "SnIrSe4", "space_group": "C2/m", "property": "optical response and colour of a metal", "method": {"name": "r²SCAN+rVV10", "program": "dft", "known_error": "In our tests on 21 metals, its reflectance near 633 nm missed the measured one by 4 percentage points in the median, but by 19 to 28 in copper, TiN and AuAl₂, and in an earlier test by 38 in VN."}, "notes": ["The spectrum is that of independent particles, without local fields or spin–orbit coupling. The free electrons' damping isn't calculated, but taken as 0.1 eV. The transitions between bands are smeared by 0.1 eV, and their lifetimes, which would smooth peaks and dips, are left out.", "A reflectance is a flat surface's at normal incidence, and the colour is that of its mirror reflection in daylight. They and ε are means over polarisations. The film is free-standing and has that mean ε, and the sunlight is AM1.5G. The sphere is far smaller than the wavelength, and a value for a range is a mean over photon energy.", "Local fields would change ε most for light polarised perpendicular to its layers.", "The lowest plasmon is taken as the first energy at which ε₁ rises through zero with an ε₂ under 2, or under 5 if that zero is sharp. The strongest peak of energy loss can lie far higher. Over 8 eV ε₁ often grazes zero, so the plasmon can be many eV wide, and another zero could have counted. Its energy hasn't been tested against measurement."], "structure": {"cell": {"a": 11.545, "b": 3.707, "c": 6.658, "beta": 102.52}, "sites": [["Sn", "2a", 0, 0, 0], ["Ir", "2d", 0, 0.5, 0.5], ["Se", "4i", 0.1198, 0, 0.3964], ["Se", "4i", 0.369, 0, 0.1523]], "relaxed_in": "r²SCAN+rVV10", "starting_structure": "a calculated one from the Alexandria database"}, "values": {"unscreened_plasma_energy_of_free_electrons_eV": 2.27, "least_unscreened_plasma_energy_over_polarisations_eV": 1.59, "polarisation_of_plasmon_and_onset": "in the direction in which the crystal conducts best", "lowest_plasmon_eV": 19.55, "interband_onset_eV": null, "reflectance_percent": {"450 nm": 39, "550 nm": 35, "633 nm": 31, "650 nm": 30}, "permittivity_at_633_nm": {"ε1": 11, "ε2": 3.3}, "interband_ε2": {"0.5 eV": 26, "0.75 eV": 14, "1 eV": 9.2, "1.25 eV": 4.0, "1.5 eV": 2.7, "2 eV": 3.5, "3 eV": 13, "5 eV": 9.0}, "colour_CIELAB": {"L*": 66, "a*": -3, "b*": -6, "C*": 6}, "sunlight_absorbed_by_an_opaque_piece_percent": 64, "daylight_through_a_10_nm_film_percent": 45, "width_of_hyperbolic_range_eV": 0.02, "absorption_of_a_small_sphere_in_water_um2_per_um3": {"400 to 700 nm": 7.0, "700 to 1350 nm": 7.9}, "mean_interband_ε2_from_800_to_2500_nm": 10}, "ground_state": {"method": "r²SCAN+rVV10", "program": "dft", "energy_above_hull_meV_per_atom": 45, "magnetic_order": "none"}, "notes_on_the_results": {"notes": ["The free electrons' plasma energy is 2.27 eV (3.1 along b, 1.8 at 29° from a and 1.6 at 42° from c). The plasmon is given for light polarised in the direction in which the crystal conducts best. That polarisation's ε₁ first rises through zero at 1.27 eV, but with an ε₂ of 4.0 that is too damped to count as a plasmon. With such a loss a zero counts only if its width is under a fifth of its energy, and this one's width is 0.29 eV, which depends on the assumed damping. The lowest zero that is sharp, or has little loss, is the plasmon at 19.55 eV.", "Up to 8 eV, the mean ε₂ of the transitions between bands has a local peak of 15 at 3.4 eV. For light polarised in the direction in which the crystal conducts best, the ε₂ of the transitions between bands is already over 1 at 0.3 eV, the lowest energy that is looked at, so no onset is given. A clear window, in which it stays under 1 just above the plasmon, is looked for only where the plasmon lies under 5 eV.", "At 633 nm, depending on the polarisation, the reflectance runs from 28 to 36%, a contrast of 7 points by the unrounded values.", "Between 0.5 and 5 eV, a small sphere of it in water absorbs with its most prominent peak at 1.18 eV, where its cross-section for each volume is 14 μm² per μm³ and ε is −2.8 + 4.5i for the polarisation that absorbs most. By 5 eV that cross-section has risen further, to 45. The sphere's plasmon needs ε₁ near −3.5 and a small ε₂.", "From 5.79 eV to 7.05 eV, ε₁ is negative for one polarisation and positive for another, and that is the widest of several such stretches. But to count as hyperbolic it has to be larger in size than ε₂ in both, and no such range is 0.05 eV wide. Within that stretch it comes nearest at 6.40 eV, where ε is −2.2 + 8.0i at 18° from c and 2.1 + 7.6i at 30° from a."]}, "run_times": {"this_property": ["r²SCAN+rVV10 single point with independent-particle optics (6 atoms, 432 k-points, 93 bands, k·p interpolation between the k-points): 91 s on 4 vCPUs (AMD EPYC)."]}}